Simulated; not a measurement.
{"formula": "C11H6AgNO4", "space_group": "P-1", "property": "band gap under pressure", "method": {"name": "r²SCAN+rVV10, from cells of slightly less and more volume with the shape and atoms relaxed, at 0 K", "program": "dft", "known_error": "In our tests of r²SCAN on nine mostly stiff crystals without moments, the gap's dE/d ln V was on average 1.0 eV from the measured one and its dE/dP 7 meV per GPa, though a soft crystal's error per GPa can be many times that."}, "notes": ["Its molecules, chains or layers are only weakly bound to one another, so the modulus, and any slope per GPa, is rough.", "The remaining notes are on the crystal's structure and ground state.", "r²SCAN+rVV10 puts Cu's and Ag's filled d levels too high, so such a compound's gap is typically 0.6 to 1.1 eV too narrow, and can close."], "caution": "Some of these results are doubtful; see the notes after them.", "values": {"gap_slope_with_pressure_meV_per_GPa": -90.5, "gap_slope_with_log_volume_eV": 1.61, "least_direct_gap_slope_with_log_volume_eV": 0.74, "hydrostatic_bulk_modulus_GPa": 17.7}, "structure": {"cell": {"a": 6.392, "b": 8.784, "c": 9.146, "alpha": 78.32, "beta": 73.16, "gamma": 67.46}, "sites": [["Ag", "2i", 0.1298, 0.3946, 0.2893], ["C", "2i", 0.0167, 0.7416, 0.3906], ["C", "2i", 0.1315, 0.7547, 0.2212], ["C", "2i", 0.1981, 0.0185, 0.2342], ["C", "2i", 0.2007, 0.8919, 0.1474], ["C", "2i", 0.2386, 0.6419, 0.9905], ["C", "2i", 0.2649, 0.5116, 0.9111], ["C", "2i", 0.2813, 0.9041, 0.9902], ["C", "2i", 0.3029, 0.7791, 0.907], ["C", "2i", 0.3474, 0.5192, 0.7542], ["C", "2i", 0.3889, 0.7832, 0.7456], ["C", "2i", 0.4095, 0.6556, 0.6706], ["O", "2i", 0.1208, 0.6205, 0.4726], ["O", "2i", 0.1789, 0.1488, 0.5671], ["O", "2i", 0.1869, 0.1588, 0.173], ["O", "2i", 0.2205, 0.9625, 0.3747], ["N", "2i", 0.1522, 0.6343, 0.1458], ["H", "2i", 0.206, 0.0511, 0.4387], ["H", "2i", 0.2194, 0.4061, 0.976], ["H", "2i", 0.3301, 1.0102, 0.9312], ["H", "2i", 0.3698, 0.4179, 0.6937], ["H", "2i", 0.4282, 0.8911, 0.6821], ["H", "2i", 0.4705, 0.6604, 0.5471]], "relaxed_in": "r²SCAN+rVV10", "starting_structure": "a measured one from the Crystallography Open Database"}, "ground_state": {"method": "r²SCAN+rVV10", "program": "dft", "energy_above_hull_meV_per_atom": 232, "band_gap_eV": 2.42, "magnetic_order": "none"}, "notes_on_the_results": {"notes": ["With 2% less and more volume (steps of 0.02 in ln V), and the shape and atoms relaxed, the pressure changes by +0.40 and −0.31 GPa, which is a bulk modulus of 17.7 GPa. Each 1% of volume changes a by 0.71%, b by 0.04% and c by 0.24%, and the angles too.", "The r²SCAN+rVV10 gap changes by −29 meV when squeezed and by +35 meV when stretched, so dE/d ln V is 1.61 eV and dE/dP is −90.5 meV per GPa.", "The least direct gap changes by −13 meV when squeezed and by +17 meV when stretched, so its dE/d ln V is 0.74 eV and its dE/dP is −42.0 meV per GPa.", "A slope of under 1 eV in the volume is within the method's error, so even its sign is unsure."]}, "run_times": {"this_property": ["r²SCAN+rVV10 relaxation in a fixed cell, 11 runs (46 atoms, 96 k-points): from 23 s (1 step) to 2.3 min (11 steps) on 16 vCPUs (AMD EPYC), summing to 15 min.", "r²SCAN+rVV10 single point with band energies, 3 runs (46 atoms, 24 k-points, bands at 49 k-points): 18 to 19 s each on 16 vCPUs (AMD EPYC), summing to 55 s.", "Together these used 4.1 vCPU-hours."]}}